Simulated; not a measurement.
{"formula": "MnV(PO4)2", "space_group": "P2_1/m", "property": "band gap", "method": {"name": "HSE06, without phonons or spin–orbit coupling", "program": "dft", "known_error": "In our tests on 44 magnetic insulators of 3d metals, HSE06 missed the measured gap, mostly an edge of absorption, by 0.7 eV on average, and was usually too wide."}, "notes": ["The least direct gap is taken within one spin.", "HSE06's band edges were sought on its k-mesh, at points where the ground state's bands lie at or near their edges, and where its own levels pointed to a narrower gap. So a place that symmetry doesn't fix is usually taken from those bands, and is only rough.", "HSE06 can hold up moments and open a false gap in a compound that is really a metal, as many with one d electron or a mixed valence are.", "Coordinates of k are in the reciprocal axes of the conventional cell.", "The remaining notes are on the crystal's structure and ground state.", "r²SCAN+U can choose the wrong magnetic order, or give one to a crystal that really has none."], "values": {"band_gap_eV": 1.35, "gap_type": "indirect", "valence_top_at": "near k = (0, 0.37, 0.5)", "conduction_bottom_at": "zone-boundary point k = (0.5, 0, 0)", "least_direct_gap_eV": 1.49, "least_direct_gap_at": "zone-boundary point k = (0.5, 0, 0)", "sizes_of_the_largest_moments_within_atomic_spheres_μB": {"Mn": 4.13, "V": 0.83}}, "structure": {"cell": {"a": 4.852, "b": 5.911, "c": 9.903, "beta": 88.96}, "sites": [["Mn", "2e", 0.0503, 0.25, 0.2303], ["V", "2e", 0.4666, 0.25, 0.7228], ["P", "2e", 0.584, 0.25, 0.4103], ["P", "2e", 0.877, 0.25, 0.8982], ["O", "2e", 0.1822, 0.25, 0.8521], ["O", "2e", 0.2775, 0.25, 0.4006], ["O", "2e", 0.6569, 0.25, 0.5655], ["O", "2e", 0.8523, 0.25, 0.0481], ["O", "4f", 0.2821, 0.552, 0.1721], ["O", "4f", 0.2736, 0.5424, 0.6564]], "relaxed_in": "r²SCAN+U (U = 1.7 eV on Mn and 1 eV on V)", "starting_structure": "a calculated one from the Materials Project"}, "ground_state": {"method": "r²SCAN+U", "program": "dft", "energy_above_hull_meV_per_atom": 45, "band_gap_eV": 0.33, "magnetic_order": "ferromagnetic"}, "notes_on_the_results": {"notes": ["Both edges belong to the majority spin.", "The remaining notes are on the crystal's structure and ground state.", "Another structure of this formula, one from the Materials Project in space group P1, lies 28 meV per atom below the crystal."]}, "run_times": {"this_property": ["HSE06 single point with band energies (24 atoms, 30 k-points, bands at 9 k-points, spin-polarised): 72 s on 16 vCPUs (AMD EPYC)."]}}